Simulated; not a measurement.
{"formula": "Cs3CePu2Se6", "space_group": "C2/m", "property": "effective masses", "method": {"name": "r²SCAN+rVV10 without spin–orbit coupling or phonons, as the bare bands' conductivity masses, averaged over each edge's carriers at 300 K", "program": "The DFT code and BoltzTraP2 26.3.1"}, "notes": ["A carrier's mass is the harmonic mean over directions.", "The distance to the next band is the least at one k-point, among the states within 0.1 eV of the edge.", "A density-of-states mass is that of one band with both spins which would hold as many carriers.", "The moments are held in their order, which a real crystal may have lost at 300 K. Another order, even of nearly the same energy, can halve or double a heavy mass.", "Values are capped at 50 mₑ. A heavier mass is only rough, and the interpolation's noise can make it far too light.", "In reality an actinide's 5f bands are much changed by spin–orbit coupling and by correlation, which are left out, so the figures for any edge that is made of them are only a rough guide.", "Coordinates of k are in the reciprocal axes of the conventional cell.", "The remaining notes are on the crystal's structure and ground state.", "r²SCAN leaves the 4f electron of trivalent Ce at the Fermi level, which can make an insulator a metal. A partly filled 4f shell has several states in r²SCAN, and a calculation can end in one that is up to 0.1 eV per atom above the lowest.", "A partly filled 5f shell has several states in r²SCAN, and a calculation can end in one that is up to 0.1 eV per atom above the lowest, with another gap and another ranking of the magnetic orders.", "r²SCAN puts the filled 5f levels of plutonium too high and the empty ones too low, so the real gap may be much wider than r²SCAN's.", "r²SCAN+rVV10 can choose the wrong magnetic order, or give one to a crystal that really has none."], "caution": "Some of these results are doubtful; see the notes after them.", "structure": {"cell": {"a": 7.516, "b": 13.152, "c": 8.664, "beta": 106.95}, "sites": [["Cs", "2a", 0, 0, 0], ["Cs", "4g", 0, 0.3344, 0], ["Ce", "2d", 0, 0.5, 0.5], ["Pu", "4h", 0, 0.167, 0.5], ["Se", "4i", 0.2247, 0, 0.6885], ["Se", "8j", 0.2317, 0.3315, 0.6895]], "relaxed_in": "r²SCAN+rVV10", "starting_structure": "a calculated one from the Alexandria database"}, "values": {"electron_mass_mₑ": 19, "electron_masses_by_direction_mₑ": {"along b": 11, "along a": 15, "normal to the ab plane": "over 50"}, "electron_density_of_states_mass_mₑ": 9.4, "effective_density_of_conduction_states_at_300_K_per_cm3": 7.2e+20, "conduction_bottom_at": "zone-boundary point k = (0, 0, 0.5)", "distance_to_the_next_conduction_band_of_its_spin_eV": 0.01, "distance_to_the_conduction_bottom_of_the_other_spin_eV": 0.75, "hole_mass_mₑ": "over 50", "hole_masses_by_direction_mₑ": {"along b": "over 50", "at 4° from a": "over 50", "at 4° from the normal to the ab plane": "over 50"}, "hole_density_of_states_mass_mₑ": 17, "effective_density_of_valence_states_at_300_K_per_cm3": 1.8e+21, "valence_top_at": "Γ", "distance_to_the_next_valence_band_of_its_spin_eV": 0.4, "distance_to_the_valence_top_of_the_other_spin_eV": 1.63}, "ground_state": {"method": "r²SCAN+rVV10", "program": "dft", "energy_above_hull_meV_per_atom": 2, "magnetic_order": "ferromagnetic", "kind_of_order_is_decided_in_this_method": false}, "notes_on_the_results": {"notes": ["Electrons, whose edge lies at the zone-boundary point k = (0, 0, 0.5): 11.2 mₑ along b, 14.7 along a and 270 normal to the ab plane, with a harmonic mean of 18.6. Their density-of-states mass, that of one band with both spins which would hold as many carriers as all their valleys do, is 9.40 mₑ. At the edge's own wavevector, the next band of its spin lies 0.04 eV higher. Among the states within 0.1 eV of the edge, that vertical distance falls to about 0.01 eV. The other spin's edge lies about 0.75 eV higher.", "The valence band comes within 0.02 eV of its top at the zone-boundary point k = (0, 0, 0.5) too.", "Holes, whose edge lies at Γ: 330 mₑ along b, 800 at 4° from a and 2500 at 4° from the normal to the ab plane, with a harmonic mean of 640. Their band comes within 0.02 eV of that edge at the zone-boundary point k = (0, 0, 0.5), where the gap counts as direct. Their density-of-states mass, that of one band with both spins which would hold as many carriers as all their valleys do, is 17.1 mₑ. At the edge's own wavevector, the next band of its spin lies 0.40 eV lower. Among the states within 0.1 eV of the edge, that vertical distance is no smaller. The other spin's edge lies about 1.63 eV lower.", "HSE06 puts the conduction bottom at zone-boundary point k = (0.5, 0.5, −0.5), so the electrons' masses may differ from these.", "The gap of these bands, 0.33 eV, is well under HSE06's, 1.94, so their edges may be other states than the real ones, or have other shapes.", "The conduction band may be cerium's 4f, which r²SCAN misplaces.", "The remaining notes are on the crystal's structure and ground state.", "The ground state's moments on plutonium are the spins alone, without the orbital moments that spin–orbit coupling brings. The real moments on plutonium, and their order, may be quite different, or they may vanish.", "The magnetic order is undecided, since the lowest states are too close to rank with confidence."], "on_the_method": {"known_error": "We have no test on magnets or on bands as narrow as its electrons' and holes', whose masses depend strongly on the functional, and whose real carriers often hop as small polarons."}}, "run_times": {"this_property": ["r²SCAN+rVV10 single point with band energies, 4 runs (12 atoms, 120 k-points, spin-polarised): from 9.8 min (bands at 193 k-points) to 15 min (bands at 55 k-points) on 16 vCPUs (Intel Xeon), summing to 52 min.", "BoltzTraP2, band interpolation and Boltzmann transport (12 atoms, 7 bands, 220 irreducible k-points): 4 s on 4 vCPUs (Intel Xeon).", "Together these used 14 vCPU-hours."]}}